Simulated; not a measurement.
{"reaction": "[SnF₂(OH)₄]²⁻ + HF ⇌ [SnF₃(OH)₃]²⁻ + H₂O", "what": "Exchange of hydroxide, oxide or water for HF, to give Sn(IV) with 3 × fluoride, at a net charge of −2", "ligand": {"name": "fluoride", "as_a_neutral_molecule": "HF", "SMILES_without_its_movable_protons,_and_with_its_donors_numbered": "[F-:1]"}, "about": "An equilibrium in water at 25 °C and infinite dilution, of the sort that decides what wet etches, cleans and polishes dissolve and keep in solution. A complex here has one central atom, and is given in its lowest form found, with whatever number of bound waters that has. Ions and ligands are crossed to fill series, so many of these species would really precipitate, polymerise or react further, or form too slowly to be seen, and none of that is considered.", "series": ["Exchange of hydroxide, oxide or water for HF, to give M(IV) with 3 × fluoride, at a net charge of −2", "Exchange of hydroxide, oxide or water for L, with a charge of 0, to give Sn(IV) with 3 × L, at a net charge of −2", "Exchange of hydroxide, oxide or water for HF, to give Sn(IV) with n × fluoride, at a net charge of −2", "Exchange of hydroxide, oxide or water for HF, to give Sn(IV) with 3 × fluoride, at a net charge of q"], "method": {"solvent": "There are two models of the water, both inside a continuum. The fuller one gives each solute 12 explicit outer waters, beyond any that are bound to its centre. The other has no outer waters. The continuum has no hydrogen bonds, and hydrates small or highly charged ions too weakly, so without outer waters a reaction that neutralises charge is often too favourable by many powers of ten.", "structures": "The learned potential OrbMol-v2, with a cheap continuum and corrections from DFT, searched the number of bound waters, the donors, the protons' places, the shape and the conformation. The lowest forms were then relaxed in B3LYP-D4 by PySCF, in C-PCM water with SMD's radii, with def2-SVP on H to F, def2-TZVP on heavier atoms (less the main groups' f functions), and diffuse functions on N, chalcogens and halogens. They were ranked by their free energy in ωB97M-V, the main method, less 8 kJ/mol for each bound water, which is our estimate of its gain from outer waters. The lowest was given outer waters, as were any close second and any likely form with one or two more bound waters, which may last only among outer ones. The lowest of those was then taken, by that method and the potential's vibrations, or by DFT's own where those were in doubt. It's used in every method. The model with no outer waters uses the form from which that cluster was begun, which needn't be its own lowest. Except under its clusters, a species is described below as it is with no outer waters.", "outer_waters": "The learned potential searched about 250 arrangements of the outer waters on that form, and B3LYP-D4 relaxed the whole of the likeliest cluster in which the solute keeps its protons and ligands. Its vibrations are from one-sided differences of DFT's forces, less the potential's estimate of their anharmonic error. A solute X has the chemical potential of X(H₂O)₁₂, less that of (H₂O)₁₂ at a twelfth of the liquid's concentration. One minimum so stands for the liquid's many arrangements. Bound waters may come off as it relaxes, which leaves more than 12 outer ones, and those further ones are subtracted at water's own chemical potential. The solute's conformation isn't searched again among the waters, so it may keep an inner hydrogen bond that they would really open. A free ligand, or an ion with only water's ligands, usually has the mean of two or three independent searches. Any CCSD(T) value with outer waters is ωB97M-V's, plus what CCSD(T) changes in the reaction without them, in which each proton is for this counted as H₃O⁺ less H₂O. There is none if a species has another form among the waters.", "free_energies": "All methods share the terms for nuclear motion: a rigid rotor with B3LYP-D4's unscaled harmonic vibrations, from differences of its forces, with Grimme's free-rotor entropy for modes under about 100 cm⁻¹. Small imaginary wavenumbers, which waters' nearly free turns often give, count as real. The terms include the spin's multiplicity and the symmetry number, which for a complex and its clusters is that of its donors on the nearest ideal polyhedron, halved if it's chiral and its ligand isn't. A linear complex has the whole molecule's, if that is larger. Other forms, conformers and orbital degeneracy aren't counted. Solutes are at 1 mol/L, and water is the pure liquid.", "energies": "Final energies are single points by PySCF, in the def2-TZVPD basis with density fitting, in SMD's continuum of water at 25 °C, with SMD18's radii for Br and I and at least 2 Å for each metal. Elements past Kr have def2's scalar-relativistic core potentials, and there is no other relativity, no spin–orbit coupling and no counterpoise correction. The second continuum is C-PCM, with 1.2 times the van der Waals radii (1.32 Å for H, and at least 2.4 Å for metals) and no surface tensions. The values in a vacuum are on the same structures. There most ions with two or more negative charges don't bind their last electrons, which only the basis holds in. CCSD(T) is a composite estimate of its basis limit in a vacuum, with ωB97M-V's solvation energy added: Hartree–Fock in quadruple zeta, MP2's correlation extrapolated from triple and quadruple zeta (both by PySCF), and Psi4's DLPNO-CCSD(T) less its local MP2 in triple zeta, with its normal cut-offs, but for a tight one on pairs and looser ones on triples. The bases are jun-cc-pV(n+d)Z for H, B to F and Al to Cl, cc-pwCVnZ for the d block, and aug-cc-pwCVnZ less its highest diffuse shell for the heavier p block, with core potentials from Cu on. The d block's outer cores and the heavier p block's d shells are correlated, and other cores are frozen. On 14 small reactions of ours, the local approximation was 0.014 eV (0.6% of their mean size) from canonical CCSD(T) on average, and at most 0.04 eV (3%), and bound every complex a little too weakly.", "water": "With outer waters, a water molecule's chemical potential is the step from (H₂O)₁₂ to (H₂O)₁₃, by the means of about 16 searches of each. Without them, it's that of one molecule in the continuum, at 55.34 mol/L.", "properties": "Charges, spins and Wiberg's bond orders are of ωB97M-V's orbitals in SMD, in intrinsic atomic orbitals that are built on the free atoms' Hartree–Fock orbitals. The frontier levels are that calculation's too, where the lowest empty one is often a diffuse state, and the dipole is about the centre of mass.", "tests": "Of 464 species that were searched again with twice the starts, 13 came out over 14 kJ/mol lower with outer waters, which is 2.5 powers of ten in a constant, and 13 as much higher. The largest fall was 25 kJ/mol. Of 925 searches of outer waters on ions that had several, 1 ended over 25 kJ/mol above their middle one, or the lower of two. Such a stray is left out, but wouldn't be noticed in a complex with a ligand, which nearly always has only one. In 189 reactions with no outer waters, ωB97M-V/def2-QZVPPD was 2.9 kJ/mol from the main method on average (4.2% of their free energies' mean size). In 189 reactions with no outer waters, ωB97M-V by Psi4 was 0.9 kJ/mol from the main method on average (1.3% of their free energies' mean size).", "runs": "The runs below include those on rival forms, whose warnings needn't apply to the forms that are used."}, "results": [{"model": "with 12 outer waters", "equation": "[SnF₂(OH)₄]²⁻ + HF ⇌ [SnF₃(OH)₃]²⁻ + H₂O", "known_error": "We found too few measured constants of this sort to check it. As a rough guide, this is the check of our binding constants. Against 553 binding constants that were measured, or follow from measured constants, ωB97M-V's values with 12 outer waters were 2.5 powers of ten off on average (50% of their mean size), with a mean error of +1.8.", "scatter": "Independent searches of one solute's outer waters scatter by about 6 kJ/mol, which here is a standard deviation of about 1.5 in the value.", "log₁₀ K of exchange": {"ωB97M-V": 5.7, "PBE0-D3(BJ)": 5.3, "r²SCAN-D4": 4.6, "CCSD(T)": 5.4}, "agreement": "The 4 methods agree in sign, and span 1.1, or 19% of ωB97M-V's value. They share the structures and the model of the water, whose errors aren't in that spread."}, {"model": "with no outer waters", "equation": "[SnF₂(OH)₄]²⁻ + HF ⇌ [SnF₃(OH)₃]²⁻ + H₂O", "known_error": "We found too few measured constants of this sort to check it. As a rough guide, this is the check of our binding constants. Against 553 binding constants that were measured, or follow from measured constants, ωB97M-V's values with no outer waters were 9.3 powers of ten off on average (185% of their mean size), with a mean error of +9.3.", "log₁₀ K of exchange": {"ωB97M-V": 10.1, "PBE0-D3(BJ)": 10.0, "r²SCAN-D4": 10.5, "LC-ωPBE-D3(BJ)": 10.6, "CCSD(T)": 9.8}, "agreement": "The 5 methods agree in sign, and span 0.8, or 8% of ωB97M-V's value. They share the structures and the model of the water, whose errors aren't in that spread.", "in_another_continuum": {"ωB97M-V in C-PCM": 11.1}}], "free_energy's_parts_kJ_per_mol": {"ωB97M-V energy in a vacuum": -76.7, "ωB97M-V SMD solvation": 7.4, "B3LYP-D4 nuclear motion, with spin and symmetry": 11.5, "total with no outer waters": -57.8, "ωB97M-V change to the model with outer waters": 25.2, "total with 12 outer waters": -32.6}, "species": [{"species": "[SnF₂(OH)₄]²⁻", "spin": "singlet", "coordination_number": 6, "shape": "octahedral", "opposite_each_other": ["F and OH", "F and OH", "OH and OH"], "bonds_to_the_centre": [{"donor": "F", "B3LYP-D4_lengths_Å": [2.06, 2.06], "ωB97M-V_bond_orders": [0.41, 0.41]}, {"donor": "OH", "B3LYP-D4_lengths_Å": [2.064, 2.069, 2.07, 2.079], "ωB97M-V_bond_orders": [0.54, 0.52, 0.53, 0.51]}], "ωB97M-V_charges_e": {"Sn": 1.97, "F, on average": -0.72, "OH, on average": -0.63}, "most_positive_proton": {"on": "O", "ωB97M-V_charge_e": 0.377, "B3LYP-D4_bond_length_Å": 0.969}, "ωB97M-V_levels_eV": {"highest filled": -10.093, "lowest empty": 0.584}, "ωB97M-V_dipole_D": 4.24, "ωB97M-V_SMD_solvation_energy_kJ_per_mol": -903.3, "CCSD_T1_diagnostic": 0.0155, "B3LYP-D4_zero_point_energy_kJ_per_mol": 141.3, "symmetry_number": 2, "searched": {"relaxations by the learned potential": 264, "constitutions ranked by DFT": 6, "forms that DFT began to relax": 6}, "its_clusters_with_outer_waters": [{"hydrogen_bonds_given_to_the_outer_waters": 4, "hydrogen_bonds_taken_from_them": 10, "ωB97M-V_charge_on_them_e": -0.63, "B3LYP-D4_bonds_to_the_centre_Å": {"F": [2.056, 2.058], "OH": [2.048, 2.074, 2.075, 2.084]}, "ωB97M-V_chemical_potential_less_that_with_no_outer_waters_kJ_per_mol": -28.8}]}, {"species": "HF", "spin": "singlet", "most_positive_proton": {"on": "F", "ωB97M-V_charge_e": 0.511, "B3LYP-D4_bond_length_Å": 0.936}, "ωB97M-V_most_negative_donor's_charge_e": -0.51, "ωB97M-V_levels_eV": {"highest filled": -14.327, "lowest empty": 2.126}, "ωB97M-V_dipole_D": 2.17, "ωB97M-V_SMD_solvation_energy_kJ_per_mol": -17.9, "CCSD_T1_diagnostic": 0.01, "B3LYP-D4_zero_point_energy_kJ_per_mol": 23.4, "symmetry_number": 1, "searched": {"relaxations by the learned potential": 88, "constitutions ranked by DFT": 1, "forms that DFT began to relax": 1}, "its_clusters_with_outer_waters": [{"hydrogen_bonds_given_to_the_outer_waters": 1, "hydrogen_bonds_taken_from_them": 2, "ωB97M-V_charge_on_them_e": 0.17, "ωB97M-V_chemical_potential_less_that_with_no_outer_waters_kJ_per_mol": -12.1}, {"hydrogen_bonds_given_to_the_outer_waters": 1, "hydrogen_bonds_taken_from_them": 1, "ωB97M-V_charge_on_them_e": 0.16, "ωB97M-V_chemical_potential_less_that_with_no_outer_waters_kJ_per_mol": -9.1}, {"hydrogen_bonds_given_to_the_outer_waters": 1, "hydrogen_bonds_taken_from_them": 2, "ωB97M-V_charge_on_them_e": 0.17, "ωB97M-V_chemical_potential_less_that_with_no_outer_waters_kJ_per_mol": -8.6}]}, {"species": "[SnF₃(OH)₃]²⁻", "spin": "singlet", "coordination_number": 6, "shape": "octahedral", "opposite_each_other": ["F and F", "F and OH", "OH and OH"], "bonds_to_the_centre": [{"donor": "F", "B3LYP-D4_lengths_Å": [2.049, 2.053, 2.057], "ωB97M-V_bond_orders": [0.41, 0.41, 0.41]}, {"donor": "OH", "B3LYP-D4_lengths_Å": [2.048, 2.055, 2.057], "ωB97M-V_bond_orders": [0.56, 0.55, 0.54]}], "ωB97M-V_charges_e": {"Sn": 2.01, "F, on average": -0.72, "OH, on average": -0.62}, "most_positive_proton": {"on": "O", "ωB97M-V_charge_e": 0.38, "B3LYP-D4_bond_length_Å": 0.969}, "ωB97M-V_levels_eV": {"highest filled": -10.301, "lowest empty": 0.572}, "ωB97M-V_dipole_D": 2.5, "ωB97M-V_SMD_solvation_energy_kJ_per_mol": -883.0, "CCSD_T1_diagnostic": 0.0152, "B3LYP-D4_zero_point_energy_kJ_per_mol": 113.2, "symmetry_number": 2, "searched": {"relaxations by the learned potential": 352, "constitutions ranked by DFT": 5, "forms that DFT began to relax": 9}, "B3LYP-D4_harmonic_wavenumbers_cm⁻¹": "128 134 140 168 177 197 207 213 221 224 231 234 400 413 453 488 522 527 799 816 834 3795 3802 3803", "B3LYP-D4_atoms_Å": "Sn 0.000 0.000 0.000; F -1.250 -1.239 1.056; F -1.020 1.585 0.804; F 1.016 -1.680 -0.611; O 1.262 0.141 1.615; O 1.137 1.228 -1.196; O -1.301 -0.131 -1.577; H 1.905 -0.583 1.575; H 1.920 1.520 -0.704; H -2.049 -0.694 -1.327", "its_clusters_with_outer_waters": [{"hydrogen_bonds_given_to_the_outer_waters": 3, "hydrogen_bonds_taken_from_them": 8, "ωB97M-V_charge_on_them_e": -0.44, "B3LYP-D4_bonds_to_the_centre_Å": {"F": [2.051, 2.059, 2.086], "OH": [2.035, 2.039, 2.043]}, "ωB97M-V_chemical_potential_less_that_with_no_outer_waters_kJ_per_mol": -22.5}], "the_first_cluster's_B3LYP-D4_atoms_Å": "Sn 0.000 0.000 0.000; F -0.861 -1.539 1.062; F -0.802 1.280 1.388; F 0.807 -1.455 -1.258; O 1.644 -0.153 1.195; O 0.761 1.505 -1.154; O -1.673 0.106 -1.153; H 2.414 -0.429 0.661; H 1.636 1.840 -0.855; H -2.325 -0.580 -0.915; O 2.092 4.152 1.529; H 2.334 5.026 1.869; H 1.101 4.159 1.424; O 1.034 1.490 -3.795; H 0.957 1.449 -2.799; H 1.420 2.368 -3.957; O -0.578 3.958 1.158; H -0.691 2.988 1.287; H -0.609 4.065 0.179; O -0.356 3.906 -1.597; H -0.041 2.973 -1.448; H -1.171 3.826 -2.147; O 1.180 -1.318 -3.973; H 1.231 -0.348 -4.091; H 1.007 -1.415 -3.014; O -2.620 3.520 -3.144; H -2.612 4.030 -3.968; H -2.356 2.597 -3.408; O -3.250 -2.122 0.006; H -3.948 -1.769 0.578; H -2.419 -2.008 0.522; O 3.139 2.919 -0.727; H 2.862 3.440 -1.511; H 2.830 3.441 0.047; O -1.748 1.014 -3.687; H -1.727 0.639 -2.765; H -0.805 1.205 -3.882; O 1.992 4.199 -2.994; H 2.211 5.108 -3.247; H 1.105 4.249 -2.558; O 2.499 1.741 2.951; H 2.391 2.604 2.501; H 2.171 1.074 2.296; O 3.496 -1.117 -0.911; H 2.580 -1.319 -1.197; H 3.734 -0.318 -1.405"}], "run_times": ["a search by a learned potential (OrbMol-v2, with a cheap continuum), with single points by B3LYP-D4 in C-PCM water in PySCF, 4 runs (2 to 11 atoms): 18 to 70 s each on 8 vCPUs (AMD EPYC).", "relaxation of the likeliest forms by B3LYP-D4 in C-PCM water, in PySCF (11 atoms): 216 s on 8 vCPUs (AMD EPYC).", "a search by a learned potential (OrbMol-v2, with a cheap continuum), with single points and forces by B3LYP-D4 in C-PCM water in PySCF, 2 runs (10 to 11 atoms): 118 to 126 s each on 8 vCPUs (AMD EPYC).", "relaxation of the likeliest forms by B3LYP-D4 in C-PCM water, in PySCF, 3 runs (2 to 10 atoms): 16 to 287 s each on 4 vCPUs (AMD EPYC).", "vibrations by B3LYP-D4 in C-PCM water, in PySCF, 4 runs (2 to 11 atoms): 5 to 245 s each on 4 vCPUs (AMD EPYC).", "def2-TZVPD single points in PySCF, in four functionals in SMD water, and in ωB97M-V also in C-PCM and a vacuum, 10 runs (2 to 11 atoms): 9 to 296 s each on 4 vCPUs (AMD EPYC, Intel Xeon).", "a search of outer waters by a learned potential (OrbMol-v2, with a cheap continuum), 5 runs (38 to 47 atoms): 374 to 795 s each on 32 vCPUs (AMD EPYC, Intel Xeon).", "relaxation with outer waters by B3LYP-D4 in C-PCM water, in PySCF, 5 runs (38 to 47 atoms): 313 to 941 s each on 16 vCPUs (AMD EPYC, Intel Xeon).", "vibrations with outer waters by B3LYP-D4 in C-PCM water, in PySCF, 7 runs (38 to 47 atoms): 856 to 1,595 s each on 32 vCPUs (AMD EPYC, Intel Xeon).", "def2-TZVPD single points in PySCF, in three functionals in SMD water, 2 runs (46 to 47 atoms): 981 to 1,088 s each on 16 vCPUs (AMD EPYC, Intel Xeon).", "def2-TZVPD single points in PySCF, in three functionals in SMD water, 3 runs (38 atoms): 551 to 857 s each on 8 vCPUs (AMD EPYC, Intel Xeon)."]}